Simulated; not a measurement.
{"formula": "CsNaSiH6", "space_group": "P312", "property": "relaxed structure and formation energy", "method": {"name": "r²SCAN", "program": "dft", "known_error": "On compounds other than oxides and halides in our tests, it missed measured formation enthalpies by 0.06 eV per atom and volumes by 1.6% on average. Its competing phases and elements may have used any of our builds. Put on one zero, their energies agreed within 0.13 meV per atom in nine of ten, but about one magnetic run in fifty ended in another state."}, "notes": ["A learned potential took the relaxation's first steps, and DFT finished it. No distortion of lower symmetry was looked for, except any that an order of spins or orbitals brings, so the crystal may be unstable against one.", "The hull is built from a list of measured and predicted phases of these elements, in the same method. Most of those were relaxed by a learned potential and then loosely by DFT, which in a few left the potential's cell as it was.", "The formation energy leaves out zero-point energy, which matters with so much hydrogen.", "The formation energy is relative to bcc Cs, bcc Na, diamond Si and H₂ molecules.", "Our list of phases has no other structure of this formula, so none was compared.", "The gap in r²SCAN is typically 20 to 30% too narrow, by our tests."], "values": {"formation_energy_eV_per_atom": -0.16, "energy_above_hull_meV_per_atom": 51, "cohesive_energy_eV_per_atom": 2.43, "band_gap_eV": 2.37, "gap_is_direct": false, "least_direct_gap_eV": 2.5, "density_g_per_cm3": 2.18, "volume_Å3_per_atom": 16.11, "magnetic_order": "none", "dimensions_of_bonding": 3, "is_polar": false, "nearest_neighbours_Å": {"Si–H": 1.6, "Na–H": 2.22, "Cs–H": 2.91}, "neighbours": {"Cs": "6 H at 2.91 Å", "Na": "6 H at 2.22 Å", "Si": "6 H at 1.60 Å [SiH₆ octahedron]", "H": "1 Si at 1.60 Å, 1 Na at 2.22 Å and 1 Cs at 2.91 Å"}, "shortest_distances_of_other_pairs_Å": {"Na–Si": 3.05}, "lowest_mixture_of_other_formulas": [{"formula": "Cs2SiH6", "space_group": "Fm-3m", "share_of_atoms": 0.5, "formation_energy_eV_per_atom": -0.285, "structure_is_by_analogy": true}, {"formula": "Na2SiH6", "space_group": "Fm-3m", "share_of_atoms": 0.5, "formation_energy_eV_per_atom": -0.137, "structure_is_from": "Alexandria"}], "energy_above_that_mixture_meV_per_atom": 51}, "structure": {"cell": {"a": 5.29, "c": 5.981}, "sites": [["Cs", "1a", 0, 0, 0], ["Na", "1d", "1/3", "2/3", 0.5], ["Si", "1f", "2/3", "1/3", 0.5], ["H", "6l", 0.4241, 0.0836, 0.6564]], "relaxed_in": "r²SCAN", "before_relaxation": {"source": "a calculated one from the Alexandria database", "space_group": "P312", "cell": {"a": 5.292, "c": 5.857}, "sites": [["Cs", "1a", 0, 0, 0], ["Na", "1d", "1/3", "2/3", 0.5], ["Si", "1f", "2/3", "1/3", 0.5], ["H", "6l", 0.4232, 0.083, 0.6608]]}}, "notes_on_the_results": {"notes": ["Through its 6 H, Na shares edges with 3 Si. Through its 6 H, Si shares edges with 3 Na. That count leaves out Cs.", "No moments survive from a start with parallel spins.", "The band gap is indirect, from a point near k = (0.34, 0.32, 0.12) to Γ. The least direct gap lies at a point near k = (0, 0, 0.02). Here k is in the reciprocal axes of the conventional cell."]}, "run_times": {"relaxation_and_ground_state": ["The learned potential PET-MAD, first guess at the structure, which DFT may not use (9 atoms): 15 s on 4 vCPUs (AMD EPYC).", "r²SCAN single point, 2 runs (9 atoms): 10 s (81 k-points, spin-polarised) and 13 s (7×7×7 k-mesh) on 4 vCPUs (Intel Xeon).", "r²SCAN relaxation (9 atoms, 81 k-points, 5 steps): 11 s on 4 vCPUs (Intel Xeon).", "r²SCAN single point with band energies, 3 runs (9 atoms, 81 k-points): from 10 s (bands at 15 k-points) to 14 s (bands at 67 k-points) on 4 vCPUs (Intel Xeon), summing to 35 s.", "Together these used 5.6 vCPU-minutes."]}}